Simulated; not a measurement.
{"property": "XPS core-level shifts at a defect", "host": "wurtzite GaN", "formula": "GaN", "space_group": "P6_3mc", "defect": "an interstitial O", "symbol": "O_i(0)", "charge": 0, "series": ["Core-level shifts of O in wurtzite GaN", "Core-level shifts of the host's atoms around an interstitial guest in wurtzite GaN"], "method": "Every value is calculated by DFT, and not measured, in the plane-wave PAW program VASP 6.6.1. The cell has 156 sites, on a lattice from r²SCAN in our DFT code, with one mean-value k-point, a cutoff of 410 eV, a finer grid for the density than usual and the PAW files Ga_d_GW, N and O. The start is the lowest state of this charge in an earlier search of many sites, shapes and spins, in r²SCAN and HSE06. Its relaxation is in the meta-GGA r²SCAN, as a closed shell. That state's bonds, charges and core levels are used to choose at most three atoms, within 5.5 Å of the defect. On that structure, r²SCAN, the screened hybrid HSE06 and the GGA PBEsol give each one's binding energy as the difference of two total energies (ΔSCF), without and with a whole core hole. Its electron leaves the cell, the valence electrons relax, and the atoms and the other core electrons are held. The hole has no spin, and there is no spin–orbit coupling. Such an energy holds a constant of the PAW file, so only its shift is given, from a reference in the same supercell. Our own code aligns each cell with the perfect one by its far atoms' core levels, and takes out the potential of a charged defect's images, as Kumagai and Oba's point charges (Phys. Rev. B 89, 195205) in the crystal's calculated static permittivity. Bader charges are from critic2, with the smooth valence density summed in the whole density's basins, so they can differ from all-electron ones. The warm-ups start from neutral atoms' density, which in a charged cell draws a harmless warning from VASP's mixer (BRMIX).", "definitions": "A positive shift is to a higher binding energy. It's that between two peaks of one sample, with one Fermi level, in the limit of few defects. A defect that moves the Fermi level also moves all the peaks together, which isn't counted. A charged defect's own potential is counted, with no screening by free carriers or by a nearby defect of the other sign. The initial-state part is from the Kohn–Sham core level in the ground state, and the screening part is the rest, which is negative where the electrons screen the hole better than at the reference. The final state is the one that an SCF with a closed shell reached, and there are no satellites, widths or intensities. Few atoms lie beside a dilute defect, so a shift doesn't show that its peak could be seen. A small v is a vacancy.", "lab_check": "This method missed its lab check, whose mark was a mean miss of 25%. On 36 shifts of a host's atom with one or two known bonds changed, r²SCAN's mean miss was 0.63 eV, or 56% of the measured shifts' mean size (59% in HSE06 and 52% in PBEsol). Of the 34 that were measured at 0.3 eV or more, it gave 33 the right sign and 1 almost no shift, but it gave the smaller shift of Si–H in silicon the wrong sign. All are lines of O, C, Si, Ge or As, so no metal's line was checked, and none was measured at a lone defect in a bulk crystal. They are of the same bond at a surface, at an interface or in a film, where its strain, screening and charge differ. Our shift was too large in 13 of the 14 where our defect was charged (mostly O–H), and too small in 15 of the 22 where it was neutral. On 6 shifts between two forms of a guest, mostly in heavily doped or implanted samples, r²SCAN's mean miss was 2.55 eV (89%), with every sign right. Most of that miss is from two shifts in SiO₂ between forms of opposite charge, which it made about 2.5 times too large.", "known_error": "In our tests in r²SCAN, a cell about twice as large moved 35 shifts at 16 charged defects by a mean 0.02 eV (1.5% of their mean size) and at most 0.08, and 12 shifts at 6 neutral ones by a mean 0.04 eV (6%) and at most 0.15, at a deep defect in silicon. A cutoff of 600 eV with harder PAW files for the light elements moved 20 shifts by a mean 0.01 eV (0.7%). Like atoms' core levels in the perfect cells differ by up to 0.04 eV, and mostly by under 0.01, so a shift of under 0.1 eV means little. Searching 47 defects again, with three times the random moves, found a state that was over 0.1 eV lower at 5 of their 154 stable charges (3%), all in oxides.", "lines": [{"line": "O 1s", "atom": "O1", "which": "the defect's own O", "neighbours_in_r²SCAN": "1 N at 1.46 Å and 2 Ga at 1.81 to 1.95 Å", "Bader_charge_in_r²SCAN_e": -0.95, "against": "the line of O_N(+1) in the same crystal", "shift_eV": {"r²SCAN": -0.71, "HSE06": -0.72, "PBEsol": -0.62}, "agreement_between_methods": "The three methods agree on the sign. They span 0.10 eV, or 15% of their mean size.", "parts_in_r²SCAN_eV": {"initial_state": -1.23, "screening": 0.52}, "alignment_and_images_included_in_r²SCAN_eV": -0.3, "reference_sites_in_r²SCAN": [{"neighbours": "4 Ga at 2.03 to 2.04 Å", "Bader_charge_e": -1.32}]}, {"line": "Ga 2p", "atom": "Ga3", "which": "the Ga whose bonds the defect changes most, or one of several such, which is on or near a site of its own, 1.8 Å from the nearest part of the defect", "neighbours_in_r²SCAN": "1 O at 1.81 Å and 3 N at 1.91 to 1.94 Å", "Bader_charge_in_r²SCAN_e": 1.68, "against": "the line of Ga in the perfect crystal", "shift_eV": {"r²SCAN": 0.03, "HSE06": 0.03, "PBEsol": 0.02}, "agreement_between_methods": "The three methods agree that it's within 0.1 eV of zero. They span 0.01 eV.", "parts_in_r²SCAN_eV": {"initial_state": 0.0, "screening": 0.03}, "alignment_and_images_included_in_r²SCAN_eV": 0.04, "reference_sites_in_r²SCAN": [{"neighbours": "4 N at 1.95 Å", "Bader_charge_e": 1.61}]}, {"line": "N 1s", "atom": "N2", "which": "the N whose bonds the defect changes most, or one of several such, which is on or near a site of its own, 1.5 Å from the nearest part of the defect", "neighbours_in_r²SCAN": "1 O at 1.46 Å and 3 Ga at 1.89 to 2.11 Å", "Bader_charge_in_r²SCAN_e": -0.96, "against": "the line of N in the perfect crystal", "shift_eV": {"r²SCAN": 0.91, "HSE06": 0.93, "PBEsol": 0.87}, "agreement_between_methods": "The three methods agree on the sign. They span 0.06 eV, or 7% of their mean size.", "parts_in_r²SCAN_eV": {"initial_state": 0.6, "screening": 0.31}, "alignment_and_images_included_in_r²SCAN_eV": 0.04, "reference_sites_in_r²SCAN": [{"neighbours": "4 Ga at 1.95 Å", "Bader_charge_e": -1.61}]}], "structure_in_r²SCAN": {"shape": "One O lies 0.94 Å from a 4-fold site of N, with 1 N at 1.46 Å and 2 Ga at 1.81 to 1.95 Å. Of the host's other atoms, these have drawn apart: Ga–N from 1.95 to 2.96 Å.", "largest_force_eV_per_Å": 0.02, "triplet_above_the_closed_shell_at_this_structure_and_k_point_eV": 3.08, "nearest_and_most_shifted_atoms": {"columns": "atom, x, y and z (Å from the defect's middle), Bader charge (e), and initial-state shift (eV; Ga 2p, N 1s and O 1s) from its own site in the perfect crystal, or for one of the defect's own atoms from its reference", "rows": ["O1 0.000 0.000 0.000 -0.95 -1.23", "N2 -0.670 0.385 1.240 -0.96 +0.60", "Ga3 -0.520 0.299 -1.713 +1.68 +0.00", "Ga4 1.154 -0.666 1.421 +1.71 -0.03", "N5 1.131 -0.653 -2.067 -1.60 -0.27", "Ga6 -0.577 2.265 1.442 +1.62 -0.10", "Ga7 -2.254 -0.632 1.440 +1.62 -0.10", "N8 1.070 -2.469 0.710 -1.60 -0.04", "N9 2.675 0.305 0.712 -1.60 -0.04", "Ga10 2.619 0.299 -1.255 +1.63 -0.02", "Ga11 1.047 -2.419 -1.256 +1.63 -0.02", "N12 -0.558 2.191 -1.964 -1.62 +0.06", "N13 -2.178 -0.612 -1.967 -1.62 +0.06", "N14 1.030 3.059 0.709 -1.61 +0.11", "N15 -2.143 -2.420 0.701 -1.61 +0.11", "Ga16 1.033 3.052 -1.246 +1.62 +0.04", "N17 1.086 -0.626 3.364 -1.61 -0.13", "N18 -0.557 2.199 3.380 -1.62 -0.16", "N19 -2.185 -0.618 3.379 -1.61 -0.16", "N20 -0.546 0.315 -4.491 -1.63 +0.12"]}, "references": {"O_N(+1)": "One O lies on a 4-fold site of N, with 4 Ga at 2.03 to 2.04 Å."}, "primitive_cell_Å": ["3.1839 0.0000 0.0000", "-1.5920 2.7574 0.0000", "0.0000 0.0000 5.1846"], "supercell_matrix": [[3, -1, 1], [-2, -3, 2], [1, -2, -2]], "nearest_image_Å": 12.6}, "run_times": ["r²SCAN relaxation in VASP, with core levels and a triplet's single point, 2 runs (156 to 157 atoms): 1,274 to 2,133 s each on 16 vCPUs (Intel Xeon).", "r²SCAN relaxation of the perfect cell in VASP, with core levels (156 atoms): 701 s on 16 vCPUs (AMD EPYC).", "r²SCAN single point in VASP, and its Bader charges in critic2, 3 runs (156 to 157 atoms): 468 to 937 s each on 16 vCPUs (AMD EPYC).", "r²SCAN single points without a core hole and with each, in VASP, from a semilocal warm-up, 4 runs (156 to 157 atoms): 970 to 1,133 s each on 16 vCPUs (AMD EPYC).", "HSE06 single point without a core hole, in VASP, from a semilocal warm-up, 3 runs (156 to 157 atoms): 2,169 to 3,015 s each on 16 vCPUs (AMD EPYC, Intel Xeon).", "HSE06 single point with a core hole, in VASP, from a semilocal warm-up, 6 runs (156 to 157 atoms): 1,786 to 3,737 s each on 16 vCPUs (AMD EPYC, Intel Xeon).", "PBEsol single points without a core hole and with each, in VASP, from a semilocal warm-up, 4 runs (156 to 157 atoms): 486 to 1,385 s each on 16 vCPUs (AMD EPYC).", "PBEsol single point without a core hole, in VASP, from a semilocal warm-up (156 atoms): 181 s on 16 vCPUs (Intel Xeon)."]}